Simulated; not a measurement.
{"formula": "V3GaN", "space_group": "Cmcm", "property": "altermagnetism and spin splitting", "method": {"name": "r²SCAN", "program": "dft", "known_error": "Its classing of a given order agreed with a second analysis for all 137 antiferromagnets in our tests, so it is as sure as the calculated order and structure."}, "notes": ["In the calculated order, spins are opposed in all of the V2–V2 pairs at 2.67 Å and in all of the V1–V2 pairs at 2.71 Å. An element's sites are numbered as they come in the structure. The real crystal's pattern can be another."], "caution": "The crystal's structure or ground state is in some doubt; see the notes after the results.", "structure": {"cell": {"a": 2.972, "b": 10.167, "c": 7.837}, "sites": [["V", "4c", 0, 0.0326, 0.25], ["V", "8f", 0, 0.3738, 0.0463], ["Ga", "4c", 0, 0.741, 0.25], ["N", "4a", 0, 0, 0]], "relaxed_in": "r²SCAN", "starting_structure": "a calculated one from the Materials Project"}, "values": {"is_altermagnet": false, "largest_spin_moment_within_a_sphere_μB": 0.51}, "ground_state": {"method": "r²SCAN", "program": "dft", "energy_above_hull_meV_per_atom": 4, "magnetic_order": "antiferromagnetic", "kind_of_order_is_decided_in_this_method": false}, "notes_on_the_results": {"notes": ["It isn't an altermagnet, since an inversion takes one spin's atoms to the other's, which makes the two spins' bands the same at every k-point. None of the orders that were searched is one.", "The remaining notes are on the crystal's structure and ground state.", "The magnetic order is undecided, since the lowest states are too close to rank with confidence. DFT often gives a metal weak moments that the real one lacks, so this one's may not be real."]}}